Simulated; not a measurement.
{"formula": "La4Se3S", "space_group": "Cmmm", "property": "Bader charges", "method": {"name": "r²SCAN+rVV10, with Bader's analysis of the density", "program": "our DFT code", "known_error": "In our tests on over 100 crystals, our DFT code's and VASP's mean charges of an element differed by 0.01 e in the median, and by about 0.3 e at most, in perchlorates, where our DFT code's match a calculation with all the electrons."}, "notes": ["Sites are numbered by element in the order of the structure's list, and are given only where an element's atoms differ by 0.05 e or more.", "A Bader charge is not an oxidation state: in a salt it's usually smaller, and in an alloy it also counts how the atoms share the space.", "Our own script averages the atoms' charges, and gives any maximum of the density on a bond between two like atoms of a non-metal or metalloid to those atoms.", "Electrons between the atoms, as in an electride, count as an atom's unless the density has a maximum there."], "structure": {"cell": {"a": 8.543, "b": 12.057, "c": 4.257}, "sites": [["La", "4g", 0.2364, 0, 0], ["La", "4j", 0, 0.2428, 0.5], ["Se", "2c", 0.5, 0, 0.5], ["Se", "4e", 0.25, 0.25, 0], ["S", "2d", 0, 0, 0.5]], "relaxed_in": "r²SCAN+rVV10", "starting_structure": "a calculated one from the Alexandria database"}, "values": {"mean_charges_e": {"La": 1.54, "Se": -1.51, "S": -1.64}, "charges_of_unlike_sites_e": {"Se1": -1.47, "Se2": -1.53}, "mean_basin_volumes_Å3": {"La": 23.3, "Se": 32.5, "S": 28.4}}, "ground_state": {"method": "r²SCAN+rVV10", "program": "our DFT code", "energy_above_hull_meV_per_atom": 3, "magnetic_order": "none"}, "run_times": {"this_property": ["Our DFT code, r²SCAN+rVV10 single point with Bader charges (8 atoms, 384 k-points): 40 s on 4 vCPUs (AMD EPYC)."]}}